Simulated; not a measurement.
{"formula": "Co5CuGa6", "space_group": "P2/m", "property": "electric field gradients and quadrupole couplings", "method": {"name": "r²SCAN", "program": "dft", "known_error": "In our tests on 74 crystals, none a known magnet or with a U, 83 quadrupole couplings lay typically 10% from the measured ones, but small ones can be far off, and in four salts with nearly degenerate d orbitals Fe's Mössbauer splittings were mostly 1.6 to 3 times too large."}, "notes": ["The gradients are for atoms at rest. Vzz is the tensor's principal value of largest size. A coupling is the size of eQVzz/h, for the isotope's tabulated quadrupole moment Q (Stone, IAEA, INDC(NDS)-0833, 2021). A site's number counts its element's sites in the structure's order.", "The gradients are those of the magnetic state, whose order, uneven filling of the orbitals or slight distortion can give a site a gradient or an asymmetry that the structure's symmetry forbids. Where it makes a site's atoms differ, the largest is given. An NQR line leaves out the hyperfine field of that order, which would split it.", "The remaining notes are on the crystal's structure and ground state.", "r²SCAN puts the magnetic metals Cr, Fe and Co too low in energy beside many of their compounds, so one that has been made can seem unstable, most of all where that element is among its competing phases.", "r²SCAN can give a metal moments that are too large, or that the real one lacks, and can choose the wrong order."], "caution": "Some of these results are doubtful; see the notes after them.", "values": {"sites": {"Co1": {"Vzz_1e21_V_per_m2": -0.57, "asymmetry": 0.75, "isotope": "59Co", "quadrupole_coupling_size_MHz": 5.77, "highest_NQR_line_MHz": 1.16}, "Co2": {"Vzz_1e21_V_per_m2": -1.08, "asymmetry": 0.09, "isotope": "59Co", "quadrupole_coupling_size_MHz": 11.0, "highest_NQR_line_MHz": 2.35}, "Co3": {"Vzz_1e21_V_per_m2": -1.56, "asymmetry": 0.17, "isotope": "59Co", "quadrupole_coupling_size_MHz": 15.8, "highest_NQR_line_MHz": 3.38}, "Cu": {"Vzz_1e21_V_per_m2": -1.28, "asymmetry": 0.48, "Vzz_axis": "at 47° to its shortest bond (to Ga)", "isotope": "63Cu", "quadrupole_coupling_size_MHz": 6.78, "highest_NQR_line_MHz": 3.52}, "Ga1": {"Vzz_1e21_V_per_m2": 2.39, "asymmetry": 0.85, "isotope": "69Ga", "quadrupole_coupling_size_MHz": 9.86, "highest_NQR_line_MHz": 5.49}, "Ga2": {"Vzz_1e21_V_per_m2": 1.68, "asymmetry": 0.38, "isotope": "69Ga", "quadrupole_coupling_size_MHz": 6.94, "highest_NQR_line_MHz": 3.55}}}, "structure": {"cell": {"a": 4.038, "b": 5.849, "c": 6.331, "beta": 106.53}, "sites": [["Co", "1a", 0, 0, 0], ["Co", "2m", 0.3328, 0, 0.6716], ["Co", "2n", 0.3331, 0.5, 0.6738], ["Cu", "1b", 0, 0.5, 0], ["Ga", "2j", 0.5, 0.2426, 0], ["Ga", "4o", 0.1734, 0.2458, 0.3411]], "relaxed_in": "r²SCAN", "starting_structure": "a calculated one from the Alexandria database"}, "ground_state": {"method": "r²SCAN", "program": "dft", "energy_above_hull_meV_per_atom": 37, "magnetic_order": "antiferromagnetic", "kind_of_order_is_decided_in_this_method": false}, "notes_on_the_results": {"notes": ["By Löwdin's projections, Cu's d orbitals hold 9.70 electrons, and dxy + dx²−y² − (dxz + dyz)/2 − dz² is 0.00, with z along the axis of Vzz. These counts move charge from anions to cations, so they compare only between sites with like neighbours, and to about 0.03 electron. A positive imbalance makes Vzz more positive, but uneven p orbitals, which aren't counted, often outweigh it.", "At Co1, Co2, Co3, Ga1 and Ga2, a coarser mesh of k-points may change the gradient by up to a quarter, or by 0.04 × 10²¹ V/m² where it is small.", "Where the asymmetry is near 1, Vzz's sign and axis say little.", "The remaining notes are on the crystal's structure and ground state.", "The magnetic order is undecided, since the lowest states are too close to rank with confidence."]}, "run_times": {"this_property": ["r²SCAN single point with electric field gradients, 2 runs (24 atoms, spin-polarised): 3.7 min (288 k-points) and 9.0 min (640 k-points) on 16 vCPUs (AMD EPYC).", "r²SCAN single point (24 atoms, 288 k-points, spin-polarised): 4.8 min on 16 vCPUs (AMD EPYC).", "Together these used 4.7 vCPU-hours."]}}